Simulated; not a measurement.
{"property": "core-level binding energies and their shifts (XPS)", "surface": "bare RuAl(110)", "species": "HfI4 (hafnium tetraiodide), adsorbed whole. Its Hf is bonded to 2 Al and 2 Ru of the surface; 2 of its I are each bonded to 2 Ru of the surface; 2 of its I are each bonded to 1 Al and 2 Ru of the surface.", "structure_from": "r²SCAN+rVV10 in our DFT code relaxed it, after a search with a learned potential. It's the lowest structure found in which the adsorbate stays whole, and its reactions, which may lead lower, weren't searched for. In that functional it lies at -5.26 eV from the clean slab and the free adsorbate.", "series": ["Core levels after adsorption of compounds of Hf on bare RuAl(110), changing the ligands", "Core levels after adsorption of the compounds MI4 on bare RuAl(110), changing the central atom M", "Core levels after adsorption of HfI4 on bare silicides and aluminides, changing the compound"], "slab": "The slab was cut from the bulk crystal, with 4 atomic layers. The lowest 2 are held at the bulk's places. Here its cell has 32 Ru, 32 Al, Hf and 4 I in all, on 1.00 nm², which makes 1.00 of the added species per nm².", "definition": "A binding energy is the energy that takes one electron out of that atom's core shell, with the other electrons relaxed and the nuclei held, as in the main line of an X-ray photoelectron spectrum (XPS). It counts from the Fermi level. For a shift from a gas, the clean face's work function is added. A shift is this line less the other, so that a positive one is a higher binding energy. Its initial-state part is the change in the depth of the shell's Kohn–Sham level without a hole, and its final-state part is the rest, which is negative where the hole is better screened. Satellites, multiplets and vibrations are left out.", "method": "Plane-wave PAW DFT in VASP 6.6.1, in r²SCAN, RPBE and PBEsol, all on that one structure, with a cutoff of 450 eV, real-space projectors, Gaussian smearing of 0.15 eV, a Γ-centred 3×3 mesh, and the Coulomb kernel cut off across the vacuum. The PAW files are Ru, Al_GW, Hf_sv_GW and I. Each energy is the difference of two self-consistent total energies, with and without the hole (ΔSCF). The hole is spherical and has no spin, and the rest of the core is frozen. The runs have no spin. The electron goes to the Fermi level. Our own classical correction, for a charge and its mirror image with the calculated dipole, takes out the repulsion of the hole's periodic images. Charges are Bader's, from critic2, and count the hole's own. They're only a rough guide to a shift, since a hole makes its atom's basin swell, and the border between two atoms of one element moves easily. So a species' gain of Bader electrons overstates what the hole draws from the slab, most of all where its atom is bonded to the surface. A bond here is a distance within about 0.4 Å of the sum of two covalent radii.", "scale": "The calculation gives only differences, so each functional is made to match one measured line of each element, which no shift depends on: Hf 4f7/2 at 14.2 eV from the Fermi level in hafnium (as given by the X-Ray Data Booklet); I 3d5/2 at 627.56 eV in HI gas (as given by Beach, 1985); Ru 3d5/2 at 280 eV from the Fermi level in ruthenium (as given by the X-Ray Data Booklet); Al 2p3/2 at 72.7 eV from the Fermi level in aluminium (as given by Preobrajenski et al., 2021).", "known_errors": "Our lab check was on faces of metals, clean and with atoms or small molecules. r²SCAN missed 19 measured shifts of the substrate's own top atoms by 0.07 eV on average, or 20% of their mean size (RPBE by 0.06 eV and PBEsol by 0.06 eV), and by 0.1 at most, and had the right sign in 15 of the 15 of 0.2 eV or more. It missed 34 binding energies by 0.20 eV on average, or 0.05% (RPBE by 0.26 eV and PBEsol by 0.27 eV), and by 0.7 at most. In a change of those from one species or surface to another it missed by 0.29 eV, or 23% of the changes' mean size. That met our own marks. It had no case like this one, with such a species on this sort of substrate, so these values' errors may be larger. A transition metal's own line in a compound is less sure: r²SCAN missed 6 measured shifts of Ti, Cr, Fe and Co between gases by 0.45 eV on average, or 18% (HSE06 by 0.30 eV). The scale of Hf, Ru and Al is set in a metallic crystal, and carries over to other materials less well. On such scales r²SCAN's binding energies of gases were off from measurements by -0.1 to +0.1 eV for Sn, -1.2 to -0.3 eV for Ti, -1.1 to -0.3 eV for Cr, +0.3 to +0.4 eV for Fe and +0.2 to +0.9 eV for Co (at most 0.3%), and no other element was tested. A distance between such a line and another element's has that error too, and shifts between like compounds should be surer. On the molecules by which we chose the PAW files, r²SCAN's shifts differed on average from those of all-electron PySCF, whose whole core relaxes, by 0.04 eV for Hf (2%; 3 molecules; 0.25 eV in the final-state part alone), 0.05 eV for I (1%; 3 molecules; 0.32 eV in the final-state part alone), 0.34 eV for Ru (5%; 3 molecules; 0.07 eV in the final-state part alone) and 0.15 eV for Al (6%; 6 molecules; 0.09 eV in the final-state part alone). In tests on Al, Cu or Ru, a line moved by 0.02 eV on average and 0.07 at most with the holes twice as far apart, at the same coverage (6 holes, in PBEsol); by 0.01 eV on average and 0.02 at most with a finer k-mesh (6 holes, in PBEsol); by 0.04 eV on average and 0.14 at most with a cutoff of 600 eV and exact projectors (6 holes, in r²SCAN). At the top of a tall species the holes' distance moved one by 0.11 eV. No thicker slab of a metal was tested. No shift of a surface species from a free molecule was checked against measurements, and such a one also has the error of the face's vacuum level. The lines are for this coverage, and include the field of the species in the other cells. In three PBEsol tests outside metals, a quarter of the coverage moved a line by 0.14 to 0.37 eV, or 14 to 27% of the species' change to the vacuum level. A line also depends on its structure: bonds 0.02 Å shorter moved one molecule's Hf 4f by 0.22 eV.", "doubts_on_the_structure": ["It counts as whole, but has 2 Hf–I bonds stretched by over 18%, and so has gone part of the way to a reaction."], "substrate": {"about": "Its own lines are of a hole in a supercell of 128 atoms of the bulk crystal, at the slab's calculated lattice. The scales' crystals have lattices of their own, so even a pure metal's line can differ a little from the one that sets its scale.", "binding_energy_eV": {"Ru 3d5/2": {"r²SCAN": 278.67, "RPBE": 278.71, "PBEsol": 278.68}, "Al 2p3/2": {"r²SCAN": 71.62, "RPBE": 71.71, "PBEsol": 71.67}}, "clean_face's_work_function_eV": {"r²SCAN": 4.75, "RPBE": 4.58, "PBEsol": 4.8}, "work_function_with_the_species_in_r²SCAN_eV": 4.22}, "lines": [{"line": "Hf 4f7/2", "atom": "Hf1", "which_is": "Hf in HfI4, bonded to 4 I, and to 2 Ru and 2 Al of the surface", "atoms_like_it_with_itself": 1, "bond_lengths_ang": {"I": [2.96, 2.96, 3.27, 3.28], "surface Ru": [2.52, 2.52], "surface Al": [2.97, 2.97]}, "height_over_the_clean_face's_outermost_heavy_atom_ang": 2.1, "binding_energy_eV": {"r²SCAN": 15.4, "RPBE": 15.32, "PBEsol": 15.28}, "shifts": [{"from": "free HfI4's Hf bonded to 4 I", "eV": {"r²SCAN": -3.15, "RPBE": -3.02, "PBEsol": -2.88}, "initial-state_part_in_r²SCAN_eV": -0.78, "final-state_part_in_r²SCAN_eV": -2.37}], "in_r²SCAN": {"bader_charge_without_and_with_the_hole_e": [1.51, 1.05], "species'_gain_of_bader_electrons_with_the_hole": 1.28, "correction_for_the_hole's_images_already_included_eV": 0.0}}, {"line": "I 3d5/2", "atom": "I2", "which_is": "I in HfI4, bonded to Hf, and to Al and 2 Ru of the surface", "atoms_like_it_with_itself": 2, "bond_lengths_ang": {"Hf": [3.28], "surface Al": [2.84], "surface Ru": [2.92, 2.93]}, "height_over_the_clean_face's_outermost_heavy_atom_ang": 2.4, "binding_energy_eV": {"r²SCAN": 619.87, "RPBE": 619.93, "PBEsol": 619.94}, "shifts": [{"from": "free HfI4's I bonded to Hf", "eV": {"r²SCAN": -1.68, "RPBE": -1.71, "PBEsol": -1.58}, "initial-state_part_in_r²SCAN_eV": 0.79, "final-state_part_in_r²SCAN_eV": -2.47}], "in_r²SCAN": {"bader_charge_without_and_with_the_hole_e": [-0.5, -0.08], "species'_gain_of_bader_electrons_with_the_hole": 0.72, "correction_for_the_hole's_images_already_included_eV": -0.01}}, {"line": "I 3d5/2", "atom": "I3", "which_is": "I in HfI4, bonded to Hf, and to 2 Ru of the surface", "atoms_like_it_with_itself": 2, "bond_lengths_ang": {"Hf": [2.96], "surface Ru": [2.86, 2.92]}, "height_over_the_clean_face's_outermost_heavy_atom_ang": 2.6, "binding_energy_eV": {"r²SCAN": 619.86, "RPBE": 619.92, "PBEsol": 619.93}, "shifts": [{"from": "free HfI4's I bonded to Hf", "eV": {"r²SCAN": -1.69, "RPBE": -1.72, "PBEsol": -1.59}, "initial-state_part_in_r²SCAN_eV": 0.71, "final-state_part_in_r²SCAN_eV": -2.4}], "in_r²SCAN": {"bader_charge_without_and_with_the_hole_e": [-0.43, -0.04], "species'_gain_of_bader_electrons_with_the_hole": 0.76, "correction_for_the_hole's_images_already_included_eV": -0.01}}, {"line": "Ru 3d5/2", "atom": "Ru4", "which_is": "surface Ru bonded to 6 Al and 4 Ru, and to Hf and I of the species", "atoms_like_it_with_itself": 2, "bond_lengths_ang": {"Al": [2.57, 2.57, 2.64, 2.65, 2.65, 2.68], "Ru": [2.74, 3.03, 3.04, 3.14], "species Hf": [2.52], "species I": [2.86]}, "height_over_the_clean_face's_outermost_heavy_atom_ang": 0.1, "binding_energy_eV": {"r²SCAN": 279.02, "RPBE": 279.05, "PBEsol": 279.03}, "shifts": [{"from": "the substrate's own line", "eV": {"r²SCAN": 0.36, "RPBE": 0.35, "PBEsol": 0.35}, "initial-state_part_in_r²SCAN_eV": 0.29, "final-state_part_in_r²SCAN_eV": 0.07}], "in_r²SCAN": {"bader_charge_without_and_with_the_hole_e": [-1.75, -1.59], "correction_for_the_hole's_images_already_included_eV": 0.0}}, {"line": "Al 2p3/2", "atom": "Al5", "which_is": "surface Al bonded to 6 Ru and 4 Al, and to I and Hf of the species", "atoms_like_it_with_itself": 2, "bond_lengths_ang": {"Ru": [2.48, 2.48, 2.57, 2.57, 2.61, 2.61], "Al": [2.83, 2.95, 2.98, 2.99], "species I": [2.84], "species Hf": [2.97]}, "height_over_the_clean_face's_outermost_heavy_atom_ang": -0.1, "binding_energy_eV": {"r²SCAN": 72.03, "RPBE": 72.11, "PBEsol": 72.09}, "shifts": [{"from": "the substrate's own line", "eV": {"r²SCAN": 0.41, "RPBE": 0.41, "PBEsol": 0.42}, "initial-state_part_in_r²SCAN_eV": 0.52, "final-state_part_in_r²SCAN_eV": -0.11}], "in_r²SCAN": {"bader_charge_without_and_with_the_hole_e": [1.93, 0.4], "correction_for_the_hole's_images_already_included_eV": 0.0}}, {"line": "Ru 3d5/2", "atom": "Ru6", "which_is": "surface Ru bonded to 6 Al and 4 Ru, and to I of the species", "atoms_like_it_with_itself": 6, "bond_lengths_ang": {"Al": [2.51, 2.55, 2.55, 2.61, 2.61, 2.64], "Ru": [2.76, 2.98, 3.04, 3.2], "species I": [2.92]}, "height_over_the_clean_face's_outermost_heavy_atom_ang": 0.1, "binding_energy_eV": {"r²SCAN": 278.55, "RPBE": 278.6, "PBEsol": 278.59}, "shifts": [{"from": "the substrate's own line", "eV": {"r²SCAN": -0.11, "RPBE": -0.11, "PBEsol": -0.09}, "initial-state_part_in_r²SCAN_eV": 0.01, "final-state_part_in_r²SCAN_eV": -0.12}], "in_r²SCAN": {"bader_charge_without_and_with_the_hole_e": [-1.69, -1.54], "range_of_the_like_atoms'_initial-state_shifts_from_this_one_eV": [-0.07, 0.0], "correction_for_the_hole's_images_already_included_eV": 0.0}}], "agreement_of_the_functionals": {"shifts_whose_sign_they_agree_on": 5, "shifts_whose_sign_they_disagree_on": 0, "other_shifts_within_0.1_eV_of_zero_in_one_or_more": 1, "their_mean_span": "0.10 eV, or 8% of the shifts' mean size"}, "clean_face's_top_atoms'_binding_energies_in_r²SCAN_eV": ["Ru bonded to 6 Al and 4 Ru, 0.0 Å deep: 278.53", "Al bonded to 6 Ru and 4 Al, 0.0 Å deep: 71.71", "Al bonded to 8 Ru and 6 Al, 2.1 Å deep: 71.68", "Ru bonded to 8 Al and 6 Ru, 2.1 Å deep: 278.81"], "structure": {"about": "In Å, with z along the outward normal. The atoms with lines are numbered, and the rest of the species and the slab's nearest atoms follow.", "cell_ang": [[11.907, 0.0, 0.0], [-5.954, 8.42, 0.0], [0.0, 0.0, 19.0]], "atoms": ["Hf1 0.00 0.00 0.00", "I2 0.00 3.26 0.38", "I3 2.91 -0.02 0.55", "Ru4 1.57 0.01 -1.97", "Al5 0.00 -2.02 -2.17", "Ru6 -1.38 -4.24 -2.00", "I -2.91 0.02 0.55", "I -0.01 -3.25 0.38", "Ru -1.49 -2.10 -4.16", "Ru 1.49 -2.10 -4.16", "Al -2.98 -6.17 -2.09", "Ru -1.57 0.00 -1.97", "Al 0.00 -4.22 -4.15", "Al -2.97 -2.25 -2.09", "Al 0.00 2.03 -2.17", "Ru 1.39 -4.23 -2.00", "Al 0.01 -6.45 -2.04", "Al 3.00 0.00 -4.18", "Al -2.98 -4.21 -4.11", "Al 2.99 -2.24 -2.09", "Al 0.00 0.00 -4.14", "Ru 4.31 0.01 -2.00", "Ru 1.38 4.24 -2.00", "Ru -4.31 -0.01 -2.00", "Ru -1.39 4.23 -2.00", "Ru -1.48 -6.31 -4.14", "Ru 1.49 2.10 -4.16", "Al 2.97 -6.18 -2.09"]}, "run_times": ["the ground state of a slab in VASP, in PBEsol and then RPBE and then r²SCAN (69 atoms): 1,287 s on 16 vCPUs (AMD EPYC).", "a core hole of a slab in VASP, in PBEsol and then RPBE and then r²SCAN, 6 runs (69 atoms): 901 to 2,696 s each on 16 vCPUs (AMD EPYC, Intel Xeon)."]}